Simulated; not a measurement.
{"material": "Ca₀.₅Pb₀.₅HfO₃/SrTiO₃ on GdScO₃(001)", "family": "junctions of perovskite oxides", "design": {"substrate": "GdScO3", "face": "001", "first": "Ca0.5Pb0.5HfO3", "second": "SrTiO3"}, "junction": "Ca₀.₅Pb₀.₅HfO₃/SrTiO₃ on GdScO₃(001)", "structure": "perovskite", "substrate": "GdScO₃", "face": "(001)", "method": {"program": "dft", "version": "0.2.0 for most permittivities and relaxations of superlattices", "settings": "PAW at 520 eV. Each layer is relaxed in r²SCAN as a strained bulk crystal. Its band edges are those of a dielectric-dependent hybrid, which is PBE0 with its share of exact exchange set once to the inverse of the layer's electronic permittivity in r²SCAN. r²SCAN adds the shifts from a finer k-mesh and from spin–orbit coupling. The potentials at the atoms of an r²SCAN superlattice line up the two layers, whose middles are held while the interfaces relax, and the barriers are the mean of its two interfaces'."}, "check_against_measurements": {"summary": "The barrier for holes was compared with five measured junctions (Schafranek et al., 2011; Treske et al., 2015; Baniecki et al., 2017; Kim et al., 2019; Hoffmann et al., 2026), which are too few for a verdict. Two of the five are photoemission values that their authors think 0.3 and 0.4 eV too small, and two more junctions were left out since laboratories disagree. Its mean error was 0.58 eV in a value, more than the measured values' mean size of 0.34 eV, and 0.43 eV in a change between two junctions, which beats predicting no change (0.73 eV) only through one of the five. Two barriers calculated as 1.1 eV were measured as 0.16 and 0.30 eV, and one calculated as −0.54 eV as 0.15 eV. HSE06, which hadn't been chosen beforehand, did better on the same five, with 0.37 eV in a value and 0.16 eV in a change. The barrier for electrons did worse than predicting no change, with a mean error of 1.2 eV on six junctions, whose values were derived from valence offsets and gaps, or from tunnelling fits that their authors call underestimates (Kim et al., 2017 and 2019; Cho et al., 2021). Alloys and the gaps are unchecked.", "properties": {"barrier for holes": {"bar": "missed, with too few cases, an error in a change of 0.43 eV, against a bar of 0.35 and 0.73 for predicting no change, and an error in a value of 0.58 eV, against a bar of 0.17", "least_change_taken_as_resolved": "0.75 eV"}}, "failed": {"barrier for electrons": "an error in a change of 0.83 eV, against a bar of 0.13 and 0.27 for predicting no change"}}, "warnings": "An alloy is one small ordered cell, the interfaces are undoped, and the atoms don't vibrate. Whether a layer could be grown, or would relax its strain, separate or take another structure, is untested. Each bulk layer keeps a centre of inversion, so a ferroelectric is calculated unpolarised. The superlattice's free planes can polarise. In five junctions with a titanate, barring their moves in the plane changed the r²SCAN line-up by up to 0.05 eV. Relaxed in the DFT code's r²SCAN, eleven alloys' lattice constants lay from 0.1% below to 0.8% above the interpolated ones, so an alloy's strains can be out by that much. Two B cations in equal amounts are in rock-salt order, whose gap may be far from a random alloy's. The layers share an AO plane at one interface and a BO₂ plane at the other, and the barriers are the mean of the two. Those planes leave no charge even where the cations' valences differ, so any electron gas is left out.", "definitions": "The barrier for electrons is the second layer's conduction edge less the first's, and that for holes is the first's valence edge less the second's. Of the four methods, the last is the result, and the only one that the check against measurements speaks of. The substrate only sets the lattice in the plane. Strain is positive under tension, against a lattice that in an alloy is interpolated linearly between calculated ones.", "barriers_from_the_first_layer_into_the_second_eV": {"r²SCAN": {"electrons": -2.215, "holes": 0.725}, "HSE06": {"electrons": -1.996, "holes": 0.998}, "dielectric-dependent hybrid": {"electrons": -2.109, "holes": 0.802}, "that hybrid with spin–orbit coupling": {"electrons": -1.683, "holes": 0.806}}, "calculated_alignment": "staggered (type II)", "layers": [{"material": "Ca₀.₅Pb₀.₅HfO₃", "is_an_ordered_model_of_an_alloy": true, "strains_along_the_cell_vectors_in_the_plane_percent": [-2.2, -2.2], "principal_strains_in_the_plane_percent": [-2.2, -2.2], "strain_along_the_growth_percent": 1.94, "mean_bonds_A": {"Hf–O": 2.072}, "mean_B_O_B_angles_degrees": {"in the plane": 149.7, "across the plane": 155.5}, "electronic_permittivity_r2scan": 4.88, "share_of_exact_exchange": 0.205, "orbitals_of_the_edges_r2scan": {"valence": {"O 2p": 0.726, "Pb 6s": 0.262, "Pb 6p": 0.006}, "conduction": {"O 2s": 0.122, "O 2p": 0.112, "Hf 5s": 0.006, "Hf 6s": 0.02, "Hf 5d": 0.1, "Ca 4s": 0.071, "Pb 6p": 0.562}}, "gap_eV": {"r²SCAN": 3.753, "HSE06": 4.341, "dielectric-dependent hybrid": 4.717, "that hybrid with spin–orbit coupling": 4.28}, "structure_before_relaxing_A": {"symbols": ["O", "O", "O", "O", "O", "O", "O", "O", "O", "O", "O", "O", "Hf", "Hf", "Hf", "Hf", "Ca", "Pb", "Ca", "Pb"], "cell": [[5.601, 0.0, 0.0], [0.0, 5.601, 0.0], [0.0, 0.0, 8.208844]], "positions": [[1.260225, 1.540275, -0.205201], [4.060725, 1.260225, 0.205201], [1.540275, 4.340775, -0.205201], [4.340775, 4.060725, 0.205201], [0.280078, 0.0, 2.052211], [2.520422, 2.8005, 2.052211], [1.260225, 1.540275, 4.309623], [4.060725, 1.260225, 3.899221], [1.540275, 4.340775, 4.309623], [4.340775, 4.060725, 3.899221], [-0.280078, 0.0, 6.156633], [3.080578, 2.8005, 6.156633], [0.0, 0.0, 0.0], [2.8005, 2.8005, 0.0], [0.0, 0.0, 4.104422], [2.8005, 2.8005, 4.104422], [2.8005, 0.0, 2.052211], [0.0, 2.8005, 2.052211], [2.8005, 0.0, 6.156633], [0.0, 2.8005, 6.156633]]}, "structure_after_relaxing_A": {"symbols": ["O", "O", "O", "O", "O", "O", "O", "O", "O", "O", "O", "O", "Hf", "Hf", "Hf", "Hf", "Ca", "Pb", "Ca", "Pb"], "cell": [[5.601, 0.0, 0.0], [0.0, 5.601, 0.0], [0.0, 0.0, 8.256745]], "positions": [[1.121529, 1.67836, 7.990824], [3.871402, 1.074839, 0.376956], [1.729598, 4.526161, 7.879788], [4.479471, 3.92264, 0.265921], [0.468845, -0.025669, 2.064186], [2.441204, 3.031954, 2.064186], [1.121529, 1.67836, 4.394293], [3.871402, 1.074839, 3.751416], [1.729598, 4.526161, 4.505329], [4.479471, 3.92264, 3.862451], [5.132155, 0.025669, 6.192559], [3.159796, 2.569046, 6.192559], [0.0, -0.0, 0.0], [2.8005, 2.8005, 0.0], [0.0, -0.0, 4.128372], [2.8005, 2.8005, 4.128372], [2.811544, -0.188451, 2.064186], [-0.018651, 2.67426, 2.064186], [2.789456, 0.188451, 6.192559], [0.018651, 2.92674, 6.192559]]}}, {"material": "SrTiO₃", "is_an_ordered_model_of_an_alloy": false, "strains_along_the_cell_vectors_in_the_plane_percent": [1.39, 1.39], "principal_strains_in_the_plane_percent": [1.39, 1.39], "strain_along_the_growth_percent": -0.91, "mean_bonds_A": {"Ti–O": 1.968}, "mean_B_O_B_angles_degrees": {"in the plane": 174.4, "across the plane": 171.8}, "electronic_permittivity_r2scan": 5.68, "share_of_exact_exchange": 0.176, "orbitals_of_the_edges_r2scan": {"valence": {"O 2p": 0.998}, "conduction": {"O 2p": 0.007, "Ti 3d": 0.993}}, "gap_eV": {"r²SCAN": 2.263, "HSE06": 3.343, "dielectric-dependent hybrid": 3.409, "that hybrid with spin–orbit coupling": 3.403}, "structure_before_relaxing_A": {"symbols": ["O", "O", "O", "O", "O", "O", "O", "O", "O", "O", "O", "O", "Ti", "Ti", "Ti", "Ti", "Sr", "Sr", "Sr", "Sr"], "cell": [[5.601, 0.0, 0.0], [0.0, 5.601, 0.0], [0.0, 0.0, 7.747384]], "positions": [[1.260225, 1.540275, -0.193687], [4.060725, 1.260225, 0.193687], [1.540275, 4.340775, -0.193687], [4.340775, 4.060725, 0.193687], [0.280046, 0.0, 1.936846], [2.520454, 2.8005, 1.936846], [1.260225, 1.540275, 4.06738], [4.060725, 1.260225, 3.680005], [1.540275, 4.340775, 4.06738], [4.340775, 4.060725, 3.680005], [-0.280046, 0.0, 5.810538], [3.080546, 2.8005, 5.810538], [0.0, 0.0, 0.0], [2.8005, 2.8005, 0.0], [0.0, 0.0, 3.873692], [2.8005, 2.8005, 3.873692], [2.8005, 0.0, 1.936846], [0.0, 2.8005, 1.936846], [2.8005, 0.0, 5.810538], [0.0, 2.8005, 5.810538]]}, "structure_after_relaxing_A": {"symbols": ["O", "O", "O", "O", "O", "O", "O", "O", "O", "O", "O", "O", "Ti", "Ti", "Ti", "Ti", "Sr", "Sr", "Sr", "Sr"], "cell": [[5.601, 0.0, 0.0], [0.0, 5.601, 0.0], [0.0, 0.0, 7.740804]], "positions": [[1.400011, 1.400505, 7.644695], [4.200511, 1.399995, 0.096109], [1.400489, 4.201005, 7.644695], [4.200989, 4.200495, 0.096109], [0.139465, 1.2e-05, 1.935201], [2.661035, 2.800512, 1.935201], [1.400011, 1.400505, 3.966511], [4.200511, 1.399995, 3.774293], [1.400489, 4.201005, 3.966511], [4.200989, 4.200495, 3.774293], [5.461535, -1.2e-05, 5.805603], [2.939965, 2.800488, 5.805603], [0.0, 0.0, 0.0], [2.8005, 2.8005, 0.0], [0.0, 0.0, 3.870402], [2.8005, 2.8005, 3.870402], [2.79853, -3.5e-05, 1.935201], [0.00197, 2.800465, 1.935201], [2.80247, 3.5e-05, 5.805603], [-0.00197, 2.800535, 5.805603]]}}], "superlattice": {"thicknesses_A": {"Ca₀.₅Pb₀.₅HfO₃": 22.7, "SrTiO₃": 25.2}, "atoms_held": [1, 3, 6, 8, 11, 14, 17, 20, 23, 26, 29, 31, 34, 36, 39, 42, 45, 48, 51, 53, 56, 59, 63, 66, 70, 73, 76, 79, 82, 85, 89, 92, 95, 98, 102, 105, 108, 111, 115, 118], "structure_before_relaxing_A": {"symbols": ["O", "O", "O", "O", "O", "O", "O", "O", "O", "O", "O", "O", "O", "O", "O", "O", "O", "O", "O", "O", "O", "O", "O", "O", "O", "O", "O", "O", "O", "O", "O", "O", "O", "Hf", "Hf", "Hf", "Hf", "Hf", "Hf", "Hf", "Hf", "Hf", "Hf", "Hf", "Ca", "Ca", "Ca", "Pb", "Pb", "Pb", "Ca", "Ca", "Pb", "Pb", "Pb", "O", "O", "O", "O", "O", "O", "O", "O", "O", "O", "O", "O", "O", "O", "O", "O", "O", "O", "O", "O", "O", "O", "O", "O", "O", "O", "O", "O", "O", "O", "O", "O", "O", "O", "O", "O", "O", "O", "O", "Ti", "Ti", "Ti", "Ti", "Ti", "Ti", "Ti", "Ti", "Ti", "Ti", "Ti", "Ti", "Ti", "Sr", "Sr", "Sr", "Sr", "Sr", "Sr", "Sr", "Sr", "Sr", "Sr", "Sr", "Sr", "Sr"], "cell": [[5.601, 0.0, 0.0], [0.0, 5.601, 0.0], [0.0, 0.0, 47.863662]], "positions": [[1.121529, 1.67836, 47.597741], [1.121529, 1.67836, 7.990824], [1.121529, 1.67836, 16.247569], [3.871402, 1.074839, 8.633701], [3.871402, 1.074839, 16.890446], [1.729598, 4.526161, 47.486705], [1.729598, 4.526161, 7.879788], [1.729598, 4.526161, 16.136533], [4.479471, 3.92264, 8.522666], [4.479471, 3.92264, 16.779411], [0.468845, 5.575331, 2.064186], [0.468845, 5.575331, 10.320931], [0.468845, 5.575331, 18.577676], [2.441204, 3.031954, 2.064186], [2.441204, 3.031954, 10.320931], [2.441204, 3.031954, 18.577676], [1.121529, 1.67836, 4.394293], [1.121529, 1.67836, 12.651038], [1.121529, 1.67836, 20.907783], [3.871402, 1.074839, 3.751416], [3.871402, 1.074839, 12.008161], [3.871402, 1.074839, 20.264906], [1.729598, 4.526161, 4.505329], [1.729598, 4.526161, 12.762074], [1.729598, 4.526161, 21.018819], [4.479471, 3.92264, 3.862451], [4.479471, 3.92264, 12.119196], [4.479471, 3.92264, 20.375941], [5.132155, 0.025669, 6.192559], [5.132155, 0.025669, 14.449304], [3.159796, 2.569046, 6.192559], [3.159796, 2.569046, 14.449304], [3.159796, 2.569046, 22.706049], [-0.0, -0.0, 0.0], [-0.0, -0.0, 8.256745], [-0.0, -0.0, 16.51349], [2.8005, 2.8005, 8.256745], [2.8005, 2.8005, 16.51349], [-0.0, -0.0, 4.128372], [-0.0, -0.0, 12.385117], [-0.0, -0.0, 20.641862], [2.8005, 2.8005, 4.128372], [2.8005, 2.8005, 12.385117], [2.8005, 2.8005, 20.641862], [2.811544, 5.412549, 2.064186], [2.811544, 5.412549, 10.320931], [2.811544, 5.412549, 18.577676], [5.582349, 2.67426, 2.064186], [5.582349, 2.67426, 10.320931], [5.582349, 2.67426, 18.577676], [2.789456, 0.188451, 6.192559], [2.789456, 0.188451, 14.449304], [0.018651, 2.92674, 6.192559], [0.018651, 2.92674, 14.449304], [0.018651, 2.92674, 22.706049], [1.400011, 1.400505, 24.545141], [1.400011, 1.400505, 32.285945], [1.400011, 1.400505, 40.026749], [4.200511, 1.399995, 24.737359], [4.200511, 1.399995, 32.478163], [4.200511, 1.399995, 40.218967], [4.200511, 1.399995, 0.096109], [1.400489, 4.201005, 24.545141], [1.400489, 4.201005, 32.285945], [1.400489, 4.201005, 40.026749], [4.200989, 4.200495, 24.737359], [4.200989, 4.200495, 32.478163], [4.200989, 4.200495, 40.218967], [4.200989, 4.200495, 0.096109], [0.139465, 1.2e-05, 26.576451], [0.139465, 1.2e-05, 34.317255], [0.139465, 1.2e-05, 42.058059], [2.661035, 2.800512, 26.576451], [2.661035, 2.800512, 34.317255], [2.661035, 2.800512, 42.058059], [1.400011, 1.400505, 28.607761], [1.400011, 1.400505, 36.348565], [1.400011, 1.400505, 44.089369], [4.200511, 1.399995, 28.415543], [4.200511, 1.399995, 36.156347], [4.200511, 1.399995, 43.897151], [1.400489, 4.201005, 28.607761], [1.400489, 4.201005, 36.348565], [1.400489, 4.201005, 44.089369], [4.200989, 4.200495, 28.415543], [4.200989, 4.200495, 36.156347], [4.200989, 4.200495, 43.897151], [5.461535, 5.600988, 22.706049], [5.461535, 5.600988, 30.446853], [5.461535, 5.600988, 38.187657], [5.461535, 5.600988, 45.928461], [2.939965, 2.800488, 30.446853], [2.939965, 2.800488, 38.187657], [2.939965, 2.800488, 45.928461], [-0.0, -0.0, 24.64125], [-0.0, -0.0, 32.382054], [-0.0, -0.0, 40.122858], [2.8005, 2.8005, 24.64125], [2.8005, 2.8005, 32.382054], [2.8005, 2.8005, 40.122858], [2.8005, 2.8005, 0.0], [-0.0, -0.0, 28.511652], [-0.0, -0.0, 36.252456], [-0.0, -0.0, 43.99326], [2.8005, 2.8005, 28.511652], [2.8005, 2.8005, 36.252456], [2.8005, 2.8005, 43.99326], [2.79853, 5.600965, 26.576451], [2.79853, 5.600965, 34.317255], [2.79853, 5.600965, 42.058059], [0.00197, 2.800465, 26.576451], [0.00197, 2.800465, 34.317255], [0.00197, 2.800465, 42.058059], [2.80247, 3.5e-05, 22.706049], [2.80247, 3.5e-05, 30.446853], [2.80247, 3.5e-05, 38.187657], [2.80247, 3.5e-05, 45.928461], [5.59903, 2.800535, 30.446853], [5.59903, 2.800535, 38.187657], [5.59903, 2.800535, 45.928461]]}, "structure_after_relaxing_A": {"symbols": ["O", "O", "O", "O", "O", "O", "O", "O", "O", "O", "O", "O", "O", "O", "O", "O", "O", "O", "O", "O", "O", "O", "O", "O", "O", "O", "O", "O", "O", "O", "O", "O", "O", "Hf", "Hf", "Hf", "Hf", "Hf", "Hf", "Hf", "Hf", "Hf", "Hf", "Hf", "Ca", "Ca", "Ca", "Pb", "Pb", "Pb", "Ca", "Ca", "Pb", "Pb", "Pb", "O", "O", "O", "O", "O", "O", "O", "O", "O", "O", "O", "O", "O", "O", "O", "O", "O", "O", "O", "O", "O", "O", "O", "O", "O", "O", "O", "O", "O", "O", "O", "O", "O", "O", "O", "O", "O", "O", "O", "Ti", "Ti", "Ti", "Ti", "Ti", "Ti", "Ti", "Ti", "Ti", "Ti", "Ti", "Ti", "Ti", "Sr", "Sr", "Sr", "Sr", "Sr", "Sr", "Sr", "Sr", "Sr", "Sr", "Sr", "Sr", "Sr"], "cell": [[5.601, 0.0, 0.0], [0.0, 5.601, 0.0], [0.0, 0.0, 47.863662]], "positions": [[1.250852, 1.628396, 47.702562], [1.121529, 1.67836, 7.990824], [1.116419, 1.681783, 16.25548], [3.871402, 1.074839, 8.633701], [3.856671, 1.06031, 16.878826], [1.622705, 4.349283, 47.688321], [1.729598, 4.526161, 7.879788], [1.730327, 4.528121, 16.146021], [4.479471, 3.92264, 8.522666], [4.495224, 3.906, 16.751298], [0.440105, 5.543628, 2.107643], [0.468845, 5.575331, 10.320931], [0.431177, 5.579105, 18.561543], [2.490952, 2.992349, 2.034807], [2.441204, 3.031954, 10.320931], [2.485452, 3.015999, 18.5685], [1.101822, 1.681851, 4.373504], [1.121529, 1.67836, 12.651038], [1.093052, 1.714761, 20.866611], [3.847676, 1.047027, 3.745032], [3.871402, 1.074839, 12.008161], [3.865621, 1.050067, 20.317169], [1.720572, 4.513812, 4.499216], [1.729598, 4.526161, 12.762074], [1.759769, 4.541587, 20.838931], [4.490284, 3.895533, 3.878987], [4.479471, 3.92264, 12.119196], [4.521967, 3.888899, 20.489255], [5.124211, 0.030288, 6.200492], [5.132155, 0.025669, 14.449304], [3.150412, 2.559443, 6.184022], [3.159796, 2.569046, 14.449304], [3.039807, 2.723549, 22.722588], [0.002365, 0.011394, 0.093357], [0.0, 0.0, 8.256745], [-0.01295, 0.003869, 16.499632], [2.8005, 2.8005, 8.256745], [2.80566, 2.80017, 16.505562], [-0.019764, 0.001502, 4.15343], [0.0, 0.0, 12.385117], [0.027321, 0.001256, 20.613398], [2.795679, 2.790214, 4.112934], [2.8005, 2.8005, 12.385117], [2.795298, 2.790213, 20.63155], [2.791612, 5.410702, 2.006712], [2.811544, 5.412549, 10.320931], [2.780474, 5.419571, 18.588064], [5.572946, 2.737971, 2.027295], [5.582349, 2.67426, 10.320931], [5.597392, 2.696662, 18.590789], [2.781189, 0.182389, 6.188338], [2.789456, 0.188451, 14.449304], [0.016128, 2.921488, 6.184849], [0.018651, 2.92674, 14.449304], [-0.025662, 2.936025, 22.765605], [1.422903, 1.348768, 24.580072], [1.400011, 1.400505, 32.285945], [1.429466, 1.338256, 40.021802], [4.231573, 1.388555, 24.833771], [4.200511, 1.399995, 32.478163], [4.249893, 1.409855, 40.23648], [3.912952, 1.197294, 0.338114], [1.425215, 4.176908, 24.549195], [1.400489, 4.201005, 32.285945], [1.374083, 4.139325, 40.010589], [4.166653, 4.204722, 24.805603], [4.200989, 4.200495, 32.478163], [4.157061, 4.211836, 40.227346], [4.330352, 3.985347, 0.223813], [0.172485, -0.059786, 26.59736], [0.139465, 1.2e-05, 34.317255], [0.177194, -0.05052, 42.05579], [2.634708, 2.768302, 26.597114], [2.661035, 2.800512, 34.317255], [2.633305, 2.780988, 42.062146], [1.415774, 1.349845, 28.631091], [1.400011, 1.400505, 36.348565], [1.393767, 1.388852, 44.110824], [4.240054, 1.397143, 28.412189], [4.200511, 1.399995, 36.156347], [4.22545, 1.397915, 43.83518], [1.391605, 4.150324, 28.642427], [1.400489, 4.201005, 36.348565], [1.42772, 4.18813, 44.139728], [4.168442, 4.196023, 28.424137], [4.200989, 4.200495, 36.156347], [4.192412, 4.191131, 43.866545], [5.385198, 5.556497, 22.720747], [5.453034, 5.582387, 30.454907], [5.461535, 5.600988, 38.187657], [5.369341, 5.597656, 45.902006], [2.95172, 2.773542, 30.455566], [2.939965, 2.800488, 38.187657], [3.043277, 2.739768, 45.949518], [-0.005512, 0.135101, 24.665779], [0.0, 0.0, 32.382054], [0.007011, 0.100192, 40.12205], [2.807538, 2.918662, 24.672666], [2.8005, 2.8005, 32.382054], [2.795479, 2.903577, 40.131918], [2.764293, 2.801264, 0.064377], [0.004651, 0.109026, 28.520751], [0.0, 0.0, 36.252456], [-0.004849, 0.134853, 43.980425], [2.796776, 2.910295, 28.526051], [2.8005, 2.8005, 36.252456], [2.816006, 2.92732, 44.012098], [2.793319, 5.689894, 26.615613], [2.79853, 5.600965, 34.317255], [2.799225, 5.694829, 42.047375], [0.005847, 2.897945, 26.605551], [0.00197, 2.800465, 34.317255], [0.007446, 2.897612, 42.044457], [2.803088, 0.085805, 22.788034], [2.807009, 0.03737, 30.468903], [2.80247, 3.5e-05, 38.187657], [2.799683, 0.10135, 45.895155], [5.594715, 2.836783, 30.46746], [5.59903, 2.800535, 38.187657], [5.609555, 2.906675, 45.878612]]}}, "run_times": ["r²SCAN relaxation of a strained layer in the DFT code, 4 runs (20 atoms): 28 to 98 s each on 16 vCPUs (AMD EPYC, Intel Xeon).", "r²SCAN bands and permittivity of a strained layer in the DFT code, 2 runs (20 atoms): 84 to 185 s each on 16 vCPUs (AMD EPYC, Intel Xeon).", "r²SCAN, HSE06, dielectric-dependent hybrid and spin–orbit levels of a strained layer in the DFT code, 2 runs (20 atoms): 150 to 238 s each on 16 vCPUs (Intel Xeon).", "r²SCAN relaxation of the superlattice (120 atoms): 668 s on 16 vCPUs (Intel Xeon)."]}